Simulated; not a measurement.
{"formula": "SrCaMnS3", "space_group": "Cmcm", "property": "band gap", "method": {"name": "HSE06, without phonons or spin–orbit coupling", "program": "dft", "known_error": "In our tests on eight chalcogenides of divalent manganese, HSE06 missed the measured gap by 0.3 eV on average, and was about 1 eV too narrow in the one oxide."}, "notes": ["Whether the gap is direct is judged in the zone of the magnetic cell, which is twice as large as the crystal's primitive cell and folds its bands.", "Excitations within a partly filled d shell can absorb light far below this gap.", "The remaining notes are on the crystal's structure and ground state.", "r²SCAN can choose the wrong magnetic order, or give one to a crystal that really has none."], "structure": {"cell": {"a": 4.019, "b": 13.203, "c": 10.769}, "sites": [["Sr", "4c", 0, 0.245, 0.25], ["Ca", "4a", 0, 0, 0], ["Mn", "4c", 0, 0.5234, 0.25], ["S", "4c", 0, 0.9209, 0.25], ["S", "8f", 0, 0.3647, 0.58]], "relaxed_in": "r²SCAN", "starting_structure": "a calculated one from the Open Quantum Materials Database"}, "values": {"band_gap_eV": 2.94, "gap_type": "direct", "least_direct_gap_eV": 2.94}, "ground_state": {"method": "r²SCAN", "program": "dft", "energy_above_hull_meV_per_atom": 68, "band_gap_eV": 1.98, "magnetic_order": "antiferromagnetic"}, "run_times": {"this_property": ["HSE06 single point with band energies (24 atoms, 12 k-points, bands at 7 k-points, spin-polarised): 81 s on 16 vCPUs (Intel Xeon)."]}}